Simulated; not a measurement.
{"formula": "C8H4CuN2O4", "space_group": "Pnma", "property": "lattice thermal conductivity", "of": {"temperature_K": 300}, "method": {"name": "the phonons' Boltzmann equation with three-phonon, four-phonon and isotope scattering but none by spins, and wave-like tunnelling between branches, on forces from r²SCAN+rVV10", "program": "The DFT code, phono3py 4.13 and FourPhonon 1.3, with our own scripts for the force constants", "known_error": "Our test against measurement left out runs that failed such a check."}, "notes": ["An element's sites are numbered in the order in which the structure lists them.", "Wavevectors q are in the reciprocal axes of the conventional cell.", "The remaining notes are on the crystal's structure and ground state.", "Without a U, the gap in r²SCAN+rVV10 of a compound with moments on an open d shell can be several times too narrow.", "r²SCAN+rVV10 can choose the wrong magnetic order, or give one to a crystal that really has none."], "caution": "Some of these results are doubtful; see the notes after them.", "structure": {"cell": {"a": 7.318, "b": 6.687, "c": 15.242}, "sites": [["Cu", "4c", 0.081, 0.25, 0.1753], ["C", "4c", 0.0263, 0.25, 0.5007], ["C", "4c", 0.1485, 0.25, 0.4208], ["C", "4c", 0.3677, 0.25, 0.0598], ["C", "4c", 0.4851, 0.25, 0.1349], ["C", "8d", 0.0373, 0.6468, 0.1096], ["C", "8d", 0.1607, 0.6464, 0.2477], ["O", "4c", 0.049, 0.25, 0.5803], ["O", "4c", 0.1961, 0.25, 0.0543], ["O", "4c", 0.3162, 0.25, 0.4098], ["O", "4c", 0.4387, 0.25, 0.2151], ["N", "8d", 0.0987, 0.5441, 0.1786], ["H", "8d", -0.0178, 0.564, 0.0551], ["H", "8d", 0.2071, 0.5622, 0.3041]], "relaxed_in": "r²SCAN+rVV10", "starting_structure": "a measured one from the Crystallography Open Database"}, "values": {"conductivity_W_per_m_K": null}, "ground_state": {"method": "r²SCAN+rVV10", "program": "dft", "energy_above_hull_meV_per_atom": 333, "magnetic_order": "antiferromagnetic"}, "notes_on_the_results": {"notes": ["The conductivity isn't settled, since much of the heat would pass by tunnelling between modes, which this method overestimates in a crystal of weakly bound layers, chains or molecules.", "The solution itself came to 1.35 W/(m K), as a mean over directions. That and the figures below may be far off, and count as no values. The force constants were fitted to the forces in 18 randomly displaced supercells, with Born charges found by perturbation theory with PBEsol+U, on the crystal as relaxed in that, with a U of 7 eV on Cu.", "By direction, the solution came to 0.74 W/(m K) along a, 2.11 along b and 1.22 along c. The lowest isn't settled, since much of it is tunnelling between modes, which this method overestimates across weakly bound layers or chains.", "The forces are those of the antiferromagnetic state that was calculated, at 0 K. Its spins then have less symmetry than the crystal, so the fit averages the force constants over their domains, and misses the harmonic forces by 0.4%. Heat that the spins carry is left out, and so is their scattering of phonons. That scattering would lower the lattice's part, above all where the spins are disordered. In our test at 300 K, MnF₂, MnO and MnTe, and NiO and Fe₂O₃ with a U, came out at 0.7 to 1.4 times their measured conductivities, but Cr₂O₃ at 3.4 times.", "The heat capacity is 1.92 MJ/(m³ K). In displacements as large as classical thermal motion's, the cubic forces are 13% of the harmonic ones. The strongest bonds set that figure, which says little of a loosely held atom. Over all the modes, most of which carry little heat, the phonons' widths are on average 6.8% of their frequencies, and would be 1.9% without four-phonon scattering. Four-phonon collisions make 31% of the scattering of those that carry the heat.", "Half of the heat is carried by phonons below 75 cm⁻¹, and nine tenths below 318, in a spectrum that reaches 3273 and whose widest gap runs from 1809 to 3201. Half is carried by free paths of over 3.6 nm, in modes that hold 2.5% of the heat capacity. Half is carried by phonons that are faster than 2.2 km/s, and half by those that live longer than 1.6 ps. These medians follow whichever modes still carry the heat, so more scattering can raise them.", "By frequency, in steps of 50 cm⁻¹ from zero, the shares of the heat are 37, 24, 7, 9, 5, 5 and 10%, with 3% above 350. By branch, counted from the lowest at each wavevector, the first 6 carry 20, 11, 6, 4, 5 and 2%, and the other 222 together 51%.", "These are the 8 modes with the largest shares of the heat on this mesh of 45 wavevectors, each with its number of equivalent wavevectors, its frequency, speed and lifetime, and their joint share: branch 1 at q = (0, 1/5, 1/3), ×4, 21 cm⁻¹, 2.2 km/s, 9.5 ps, 4.6%; branch 2 at q = (0, 0, 1/3), ×2, 19 cm⁻¹, 2.6 km/s, 12 ps, 3.1%; branch 1 at q = (1/3, 1/5, 1/3), ×8, 44 cm⁻¹, 2.4 km/s, 2.3 ps, 2.9%; branch 2 at q = (0, 1/5, 0), ×2, 16 cm⁻¹, 1.8 km/s, 16 ps, 2.8%; branch 1 at q = (0, 0, 1/3), ×2, 12 cm⁻¹, 1.6 km/s, 28 ps, 2.8%; branch 2 at q = (0, 1/5, 1/3), ×4, 32 cm⁻¹, 2.2 km/s, 5.1 ps, 2.3%; branch 1 at q = (0, 1/5, 0), ×2, 10 cm⁻¹, 1.4 km/s, 21 ps, 2.2%; branch 5 at q = (0, 1/5, 0), ×2, 64 cm⁻¹, 3.7 km/s, 2.8 ps, 2.2%. The modes nearest Γ also stand for the longer waves that the mesh misses, so their shares, and those of the lowest frequencies, depend on the mesh. The four-phonon rates are sampled at random, so the lifetime and share of a mode that is scattered mostly that way can be far off.", "It would be 45% higher without four-phonon scattering, 3% higher with one isotope of each element, and 2% lower by relaxation times, which treat every collision as resisting the flow. Tunnelling between modes gives 46% of it, or 0.62 W/(m K), which is left out of the shares of the heat above. Our own correction for the longest sound waves, which phono3py's mesh samples poorly, gives 5% of the conductivity. In grains of 100 nm, whose walls scatter every phonon, it is 1.30 W/(m K), or 96% as much. That includes 0.62 W/(m K) of tunnelling, which was calculated again with the walls' scattering added to the modes' widths. Of the heat in those grains, tunnelling aside, half is carried below 82 cm⁻¹ and nine tenths below 318, and the lowest three branches carry 34%. Tunnelling isn't calculated again for the mean values without four-phonon scattering and with one isotope of each element, but is held at 0.62 W/(m K).", "By the fitted force constants, the lowest optical mode at Γ is 32 cm⁻¹, moving the atoms mostly along b, with 31% of its kinetic energy on C (11% on C5 and 11% on C6), 30% on Cu, 24% on O (12% on O4) and 13% on N; and the lowest mode of the waves that double the cell, at q = (0, 0, 1/2), is 18 cm⁻¹, moving the atoms mostly along b, with 36% of its kinetic energy on C, 26% on O, 26% on Cu and 11% on N. Under 40 cm⁻¹ the fit can be off by tens of cm⁻¹, and can hide a weak instability. A mode can be low because its atoms are heavy, so these shares needn't show which atom is held most loosely.", "At 300 K its phonons are strongly damped. Heat then also shifts their frequencies, which is left out, and can change the value by a third or more. The widths and the four-phonon share may be too high, and the conductivity too low, since the crystal has stiff bonds, with phonons up to 3273 cm⁻¹, and where such bonds swing, as in a molecular ion, this method can overstate four-phonon scattering. Hydrogen's zero-point motion is large, and its effect on the force constants is left out. In our test, r²SCAN gave LiH 1.5 times its measured conductivity, and NaH 3 times a pressed pellet's.", "In its harmonic spectrum, by frozen waves, a mode at Γ or on the zone's boundary is too soft, beside the calculation's noise, to be sure of its frequency or that it's real."]}, "run_times": {"this_property": ["Drawing of randomly displaced supercells: 50 s on 4 vCPUs (AMD EPYC).", "r²SCAN+rVV10 single point, 20 runs (spin-polarised): from 66 s (456 atoms, 2 k-points) to 7.2 min (760 atoms, 1 k-point) on 16 vCPUs, summing to 61 min.", "r²SCAN+rVV10 single point, out of memory, 2 runs (760 atoms, 2×2×2 k-mesh, spin-polarised): 12 to 16 s each on 16 vCPUs.", "PBEsol+U single point, 3 runs (152 atoms, spin-polarised): from 17 s (8 k-points) to 52 s (32 k-points) on 16 vCPUs (AMD EPYC), summing to 88 s.", "PBEsol+U search for the lowest filling of the orbitals (152 atoms, 2 k-points, spin-polarised, light settings): 46 s on 16 vCPUs (AMD EPYC).", "PBEsol+U relaxation, 3 runs (152 atoms, spin-polarised): from 96 s (16 k-points, 2 steps) to 5.5 min (16 k-points, 18 steps) on 16 vCPUs, summing to 9.3 min.", "PBEsol+U single point with band energies, 2 runs (152 atoms, 45 k-points, spin-polarised): 89 s (bands at 21 k-points) and 1.9 min (bands at 46 k-points) on 16 vCPUs (AMD EPYC).", "PBEsol+U DFPT permittivity and Born charges with their ground state (152 atoms, 45 k-points, further k-points of its own for the field's response, spin-polarised): 16 min on 16 vCPUs (AMD EPYC).", "phono3py and FourPhonon, phonon Boltzmann transport with three-phonon scattering and randomly sampled four-phonon processes, after a fit of force constants to given forces (76 atoms, 45 three-phonon q-points): 17 min on 16 vCPUs (AMD EPYC).", "Together these used 29 vCPU-hours."]}}